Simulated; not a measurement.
{"formula": "Ba2Ir2GaSn3", "space_group": "Cm", "property": "optical response and colour of a metal", "method": {"name": "r²SCAN", "program": "dft", "known_error": "In our tests on 21 metals, its reflectance near 633 nm missed the measured one by 4 percentage points in the median, but by 19 to 28 in copper, TiN and AuAl₂, and in an earlier test by 38 in VN."}, "notes": ["The spectrum is that of independent particles, without local fields or spin–orbit coupling. The free electrons' damping isn't calculated, but taken as 0.1 eV. The transitions between bands are smeared by 0.1 eV, and their lifetimes, which would smooth peaks and dips, are left out.", "A reflectance is a flat surface's at normal incidence, and the colour is that of its mirror reflection in daylight. They and ε are means over polarisations. The film is free-standing and has that mean ε, and the sunlight is AM1.5G. The sphere is far smaller than the wavelength, and a value for a range is a mean over photon energy.", "The lowest plasmon is taken as the first energy at which ε₁ rises through zero with an ε₂ under 2, or under 5 if that zero is sharp. The strongest peak of energy loss can lie far higher. Over 8 eV ε₁ often grazes zero, so the plasmon can be many eV wide, and another zero could have counted. Its energy hasn't been tested against measurement."], "structure": {"cell": {"a": 12.633, "b": 4.365, "c": 7.55, "beta": 90.28}, "sites": [["Ba", "2a", 0, 0, 0], ["Ba", "2a", 0.1082, 0, 0.5121], ["Ir", "2a", 0.2645, 0, 0.9859], ["Ir", "2a", 0.8261, 0, 0.4972], ["Ga", "2a", 0.7403, 0, 0.8047], ["Sn", "2a", 0.3805, 0, 0.2968], ["Sn", "2a", 0.3873, 0, 0.6945], ["Sn", "2a", 0.713, 0, 0.1845]], "relaxed_in": "r²SCAN", "starting_structure": "a calculated one from the Open Quantum Materials Database"}, "values": {"unscreened_plasma_energy_of_free_electrons_eV": 3.34, "least_unscreened_plasma_energy_over_polarisations_eV": 2.24, "polarisation_of_plasmon_and_onset": "in the direction in which the crystal conducts best", "lowest_plasmon_eV": 12.02, "interband_onset_eV": null, "reflectance_percent": {"450 nm": 38, "550 nm": 40, "633 nm": 46, "650 nm": 48}, "permittivity_at_633_nm": {"ε1": -0.81, "ε2": 11}, "interband_ε2": {"0.5 eV": 52, "0.75 eV": 44, "1 eV": 22, "1.25 eV": 19, "1.5 eV": 15, "2 eV": 11, "3 eV": 9.9, "5 eV": 6.7}, "plasmonic_quality_−ε1/ε2_at_633_nm": 0.07, "colour_CIELAB": {"L*": 70, "a*": 4, "b*": 3, "C*": 5}, "sunlight_absorbed_by_an_opaque_piece_percent": 48, "daylight_through_a_10_nm_film_percent": 40, "width_of_hyperbolic_range_eV": 0.0, "absorption_of_a_small_sphere_in_water_um2_per_um3": {"400 to 700 nm": 20, "700 to 1350 nm": 7.6}, "mean_interband_ε2_from_800_to_2500_nm": 29}, "ground_state": {"method": "r²SCAN", "program": "dft", "energy_above_hull_meV_per_atom": 46, "magnetic_order": "none"}, "notes_on_the_results": {"notes": ["The free electrons' plasma energy is 3.34 eV (4.3 along b, 3.1 along c and 2.2 along a). The plasmon is given for light polarised in the direction in which the crystal conducts best. That polarisation's ε₁ first rises through zero at 2.16 eV, but with an ε₂ of 9.6 that is too damped to count as a plasmon. The lowest zero that is sharp, or has little loss, is the plasmon at 12.02 eV.", "For light polarised in the direction in which the crystal conducts best, the ε₂ of the transitions between bands is already over 1 at 0.3 eV, the lowest energy that is looked at, so no onset is given. A clear window, in which it stays under 1 just above the plasmon, is looked for only where the plasmon lies under 5 eV.", "At 633 nm, by axis, ε is −3.3 + 9.8i along b, −0.66 + 13i nearly perpendicular to the ab plane and 1.6 + 11i at 7° from a. Depending on the polarisation, the reflectance runs from 41 to 50%, a contrast of 9 points.", "The absorption of a small sphere of it in water has no strong, clear peak between 0.5 and 5 eV, but rises to 55 μm² per μm³ by 5 eV. The sphere's plasmon needs ε₁ near −3.5 and a small ε₂.", "From 3.24 eV to 5.35 eV, ε₁ is negative for one polarisation and positive for another, and that is the widest of several such stretches. But to count as hyperbolic it has to be larger in size than ε₂ in both, and no such range is 0.05 eV wide. Within that stretch it comes nearest at 4.60 eV, where ε is −1.6 + 7.4i along c and 3.2 + 5.4i along a."]}, "run_times": {"this_property": ["r²SCAN single point with independent-particle optics (8 atoms, 288 k-points, 144-point k-mesh for the optics, 134 bands, k·p interpolation between the k-points): 2.2 min on 4 vCPUs (AMD EPYC)."]}}